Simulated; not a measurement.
{"formula": "EuAt2·2H2O", "space_group": "C2/c", "property": "refractive index and optical absorption", "method": {"name": "r²SCAN by independent particles, moved to HSE06's gap, without excitons, local fields, phonons or spin–orbit coupling", "program": "dft", "known_error": "We have no test on magnets, and in our tests on 54 other crystals with direct gaps over 1.2 eV, it missed the refractive index measured below the gap by 3% on average."}, "notes": ["Spin–orbit coupling, which is left out, may change the gap and this spectrum.", "The onsets share the error of HSE06's gap. In our tests on three rock-salt chalcogenides of divalent europium, HSE06's gap was 1 to 1.5 eV narrower than the measured one, and we have no test on its other compounds.", "The remaining notes are on the crystal's structure and ground state.", "Nearly all the compounds of At from which the hull is built are copies of like elements' compounds, so a missing competing phase is likelier than usual.", "r²SCAN can make the volume of a compound of divalent Eu 5% too small. Spin–orbit coupling, left out unless a result names it, is strong in At. In our r²SCAN tests it raised four astatides' formation energies by 0.2 eV per At atom, lowered KAtF₄'s by as much, and narrowed the astatides' gaps by up to 0.9 eV.", "r²SCAN puts europium's filled 4f states too high, so the real gap may be much wider than r²SCAN's.", "The ground state's two gaps alone don't show whether spin–orbit coupling has inverted the bands.", "With spin–orbit coupling a gap in r²SCAN is usually too narrow, unless the bands are inverted, so it needn't be nearer the real one than the gap without.", "r²SCAN can choose the wrong magnetic order, or give one to a crystal that really has none."], "caution": "Some of these results are doubtful; see the notes after them.", "structure": {"cell": {"a": 10.907, "b": 7.573, "c": 8.397, "beta": 108.57}, "sites": [["Eu", "4e", 0, 0.0919, 0.25], ["O", "8f", 0.0112, 0.1964, 0.9468], ["H", "8f", 0.0622, 0.273, 0.6091], ["H", "8f", 0.0865, 0.2713, 0.957], ["At", "8f", 0.2039, 0.4709, 0.3336]], "relaxed_in": "r²SCAN", "starting_structure": "a guess, made by putting other elements into another crystal's structure, with its cell estimated from like compounds, by learned potentials and a fit to DFT's volumes"}, "values": {"refractive_index_at_long_wavelengths": 1.96, "electronic_permittivity": 3.83, "refractive_index_at_589_nm": 2.01, "refractive_index_at_589_nm_by_polarisation": {"nearly perpendicular to the ab plane": 1.98, "along b": 2.02, "at 5° from a": 2.02}, "birefringence_at_long_wavelengths": 0.044, "birefringence_at_589_nm": 0.045, "abbe_number": 25, "onset_of_direct_absorption_at_1_per_μm_eV": 3.87, "onset_above_band_gap_eV": 1.02, "onset_of_direct_absorption_at_10_per_μm_eV": 4.25, "direct_absorption_at_589_nm_per_μm": 0, "efficiency_of_an_ideal_solar_cell_0.5_μm_thick_by_direct_absorption_percent": 0.6}, "ground_state": {"method": "r²SCAN", "program": "dft", "energy_above_hull_meV_per_atom": 3, "magnetic_order": "ferromagnetic", "kind_of_order_is_decided_in_this_method": false}, "notes_on_the_results": {"notes": ["Every transition is moved up by 1.82 eV, which makes the least direct gap 2.87 eV, as in HSE06. The band gap in HSE06 is 2.84 eV, and without phonons nothing is absorbed between the two.", "The transition across r²SCAN's least direct gap, at Γ, is weak: its Kane energy 2|p|²/m is 0.02 eV, as a mean over polarisations. That is summed over the 2 transitions within about 0.03 eV of the lowest. The first transition at that point whose mean Kane energy is 1 eV or more lies 1.70 eV higher.", "Direct absorption that is under 1 per μm, but can still matter in a thick piece, begins at the least direct gap of 2.87 eV.", "The polarisations' onsets lie close together: their spread, from where one reaches 1 per μm to where all do, is 0.05 eV.", "Up to 10 eV, the mean ε₂, smoothed by 0.1 eV, has peaks of 1.0 at 4.3 eV and 7.3 at 7.3 eV.", "Sunlight (AM1.5G) offers 2.8 mA/cm² above the band gap of 2.84 eV, of which a film 500 nm thick on a mirror, with no reflection at its front, absorbs 0.2. With only the radiative loss of a perfect absorber with that gap, a film's efficiency would be 0.6%. That is as uncertain as the absorption near the edge.", "The shift exceeds the gap that it corrects, so the strength of the absorption near the edge is uncertain. Where that absorption is strong, the index is uncertain too, even at long wavelengths. In a magnet one shift for all transitions is crude, and those within an ion's own shell, which colour many such crystals, are missing. With At, spin–orbit coupling could lower the edge by anything from almost nothing to about 1.2 eV, and no value from this spectrum is corrected for that. If p, d or f levels of At form a band edge, spin–orbit coupling mixes them, which can brighten a weak or forbidden transition, though not one that parity forbids. r²SCAN misplaces the f levels of Eu, so the transitions from or to them are unreliable.", "The remaining notes are on the crystal's structure and ground state.", "The magnetic order is undecided, since the lowest states are too close to rank with confidence.", "The gap depends on the order: in r²SCAN and on the same k-points, another state, with opposed spins and no net moment, has a gap that is 0.14 eV wider."]}, "run_times": {"this_property": ["HSE06 single point with band energies (18 atoms, 30 k-points, bands at 4 k-points, spin-polarised): 2.2 min on 16 vCPUs (Intel Xeon).", "r²SCAN single point with independent-particle optics, 2 runs (18 atoms, 144 k-points, spin-polarised): 82 s (1 k-point for the optics, 49 empty bands) and 15 min (89 empty bands, k·p interpolation between the k-points) on 16 vCPUs (Intel Xeon).", "Together these used 4.8 vCPU-hours."]}}